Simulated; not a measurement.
{"formula": "Li2PbNpBr8", "space_group": "P-1", "property": "refractive index and optical absorption", "method": {"name": "r²SCAN+rVV10 by independent particles, moved to HSE06's gap, without excitons, local fields, phonons or spin–orbit coupling", "program": "dft", "known_error": "We have no test on magnets, and in our tests on 54 other crystals with direct gaps over 1.2 eV, it missed the refractive index measured below the gap by 3% on average."}, "notes": ["In a magnet one shift for all transitions is crude, and those within an ion's own shell, which colour many such crystals, are missing. With Pb and Np, spin–orbit coupling could lower the edge by anything from almost nothing to about 1.2 eV, and no value from this spectrum is corrected for that. If p, d or f levels of Pb and Np form a band edge, spin–orbit coupling mixes them, which can brighten a weak or forbidden transition, though not one that parity forbids, and can shrink the spread between polarisations. r²SCAN+rVV10 misplaces the f levels of Np, so the transitions from or to them are unreliable.", "Spin–orbit coupling, which is left out, splits a partly filled f shell, and may change the gap and this spectrum markedly.", "The onsets share the error of HSE06's gap. We have no test on such magnets, and in our tests on four magnetic dioxides of actinides HSE06 missed the measured gap by 0.3 eV on average.", "Coordinates of k are in the reciprocal axes of the conventional cell.", "The remaining notes are on the crystal's structure and ground state.", "A partly filled 5f shell has several states in r²SCAN, and a calculation can end in one that is up to 0.1 eV per atom above the lowest, with another gap and another ranking of the magnetic orders.", "The ground state's moments on neptunium are the spins alone, without the orbital moments that spin–orbit coupling brings. The real moments on neptunium, and their order, may be quite different, or they may vanish.", "r²SCAN puts the filled 5f levels of neptunium too high and the empty ones too low, so the real gap may be much wider than r²SCAN's, as it was by 1.5 to 2 eV in our tests of three dioxides.", "r²SCAN+rVV10 can choose the wrong magnetic order, or give one to a crystal that really has none."], "caution": "The crystal's structure or ground state is in some doubt; see the notes after the results.", "values": {"refractive_index_at_long_wavelengths": 1.96, "electronic_permittivity": 3.84, "refractive_index_at_589_nm": 2.04, "refractive_index_at_589_nm_by_polarisation": {"at 36° from b": 1.97, "at 20° from c": 2.07, "at 38° from a": 2.09}, "birefringence_at_long_wavelengths": 0.096, "birefringence_at_589_nm": 0.124, "abbe_number": null, "onset_of_direct_absorption_at_1_per_μm_eV": 2.53, "onset_above_band_gap_eV": 0.18, "onset_of_direct_absorption_at_10_per_μm_eV": 4.83, "direct_absorption_at_589_nm_per_μm": 0, "efficiency_of_an_ideal_solar_cell_0.5_μm_thick_by_direct_absorption_percent": 10.4}, "structure": {"cell": {"a": 6.766, "b": 6.878, "c": 8.703, "alpha": 71.86, "beta": 89.97, "gamma": 78.56}, "sites": [["Li", "2i", 0.4611, 0.3475, 0.176], ["Pb", "1a", 0, 0, 0], ["Np", "1b", 0, 0, 0.5], ["Br", "2i", 0.0957, 0.269, 0.2035], ["Br", "2i", 0.126, 0.2351, 0.6709], ["Br", "2i", 0.3775, 0.7531, 0.5399], ["Br", "2i", 0.4151, 0.7369, 0.0695]], "relaxed_in": "r²SCAN+rVV10", "starting_structure": "a calculated one from the Alexandria database"}, "ground_state": {"method": "r²SCAN+rVV10", "program": "dft", "energy_above_hull_meV_per_atom": 45, "magnetic_order": "ferromagnetic", "kind_of_order_is_decided_in_this_method": false}, "notes_on_the_results": {"notes": ["Every transition is moved up by 0.98 eV, which makes the least direct gap 2.37 eV, as in HSE06. That is also its band gap, to within 0.02 eV.", "The transition across r²SCAN+rVV10's least direct gap, at the zone-boundary point k = (0.5, 0, −0.5), is forbidden or nearly so: its Kane energy 2|p|²/m is under 0.01 eV. The first transition at that point whose mean Kane energy is 1 eV or more lies 2.49 eV higher.", "Some polarisation reaches 1 per μm at 2.50 eV, and at 2.81 eV all of them do, a spread of 0.31 eV. The first polarisation lies at 18° from c and the last at 33° from b, 88° apart.", "Up to 9 eV, the mean ε₂, smoothed by 0.1 eV, has peaks of 0.64 at 3.3 eV and 5.5 at 6.4 eV.", "The mean index rises by 0.0961 from 656 to 486 nm, for an Abbe number of 10.9, which doesn't count, since the crystal absorbs at or near those wavelengths.", "Sunlight (AM1.5G) offers 8.1 mA/cm² above the band gap of 2.36 eV, of which a film 500 nm thick on a mirror, with no reflection at its front, absorbs 5.5. With only the radiative loss of a perfect absorber with that gap, a film's efficiency would be 10.4%.", "The remaining notes are on the crystal's structure and ground state.", "The magnetic order is undecided, since the lowest states are too close to rank with confidence.", "The gap depends on the order: in r²SCAN+rVV10 and on the same k-points, another state, with opposed spins and no net moment, has a gap that is 0.05 eV wider."]}, "run_times": {"this_property": ["HSE06 single point with band energies, 2 runs (12 atoms, 18 k-points, bands at 6 k-points, spin-polarised): 4.3 to 7.3 min each on 16 vCPUs (Intel Xeon).", "PBEsol+U single point, 2 runs (12 atoms, 12 k-points, spin-polarised): 21 s to 2.4 min each on 4 vCPUs (Intel Xeon).", "PBEsol+U search for the lowest filling of the orbitals (12 atoms, 12 k-points, spin-polarised, light settings): 2.5 min on 4 vCPUs (Intel Xeon).", "r²SCAN+rVV10 single point with independent-particle optics, 2 runs (12 atoms, 144 k-points, spin-polarised): 4.0 min (1 k-point for the optics, 32 empty bands) and 11 min (78 empty bands, k·p interpolation between the k-points) on 16 vCPUs.", "Together these used 7.4 vCPU-hours."]}}